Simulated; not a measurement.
{"formula": "La2N2S", "space_group": "C2/c", "property": "dielectric response", "method": {"name": "r²SCAN perturbation theory, at 0 K", "program": "dft", "known_error": "In our tests against measurements, in r²SCAN, electronic permittivities of main-group and closed-shell compounds were typically 4% too high (65 crystals), and static ones from 20 to 40 were 16% off (20, mostly measured at room temperature)."}, "notes": ["In our tests on crystals that have gaps under 1.5 eV and no Pb or Bi, the electronic permittivity was up to 40% off.", "The indices and the reflectance, at normal incidence, hold well below the gap and above the vibrations, and the polarisability is by Clausius and Mossotti's relation. A single permittivity is a mean over directions, and the single index and the reflectance follow from the mean electronic permittivity. The principal indices are listed lowest first, and the birefringence is their spread.", "Tensors have x along a and y in the plane of a and b, and a Born tensor is that of the atom at its site's listed position, with a row for each direction of the field.", "The listed frequencies are harmonic, at Γ and transverse, with each degenerate set given once. Stability away from Γ wasn't calculated."], "caution": "Some of these results are doubtful; see the notes after them.", "values": {"static_permittivity": 26.3, "electronic_permittivity": 8.39, "ionic_permittivity": 17.9, "refractive_index": 2.9, "principal_refractive_indices": [2.757, 2.964, 2.965], "birefringence": 0.208, "reflectance_below_the_gap": 0.237, "electronic_polarisability_Å3_per_formula_unit": 16.3, "static_permittivity_tensor": [[22.8, 0, -7.1], [0, 30.3, 0], [-7.1, 0, 25.7]], "electronic_permittivity_tensor": [[7.71, 0, -0.34], [0, 8.78, 0], [-0.34, 0, 8.68]], "born_charges_e": [{"site": "La", "mean": 4.12, "tensor": [[3.67, 0.35, -0.16], [0.25, 4.45, -0.17], [-0.19, -0.43, 4.23]]}, {"site": "N", "mean": -2.78, "tensor": [[-2.07, 0.53, 0.35], [0.33, -3.23, -0.13], [0.28, -0.44, -3.03]]}, {"site": "S", "mean": -2.68, "tensor": [[-3.21, 0, -0.38], [0, -2.44, 0], [-0.18, 0, -2.4]]}], "infrared_active_frequencies_cm-1": [105, 117, 147, 158, 178, 186, 201, 239, 322, 361, 468, 475], "permittivity_that_each_adds": [2.61, 1.82, 0.17, 3.7, 1.94, 2.4, 0.23, 2.05, 1.7, 0.24, 0.4, 0.6], "other_optical_frequencies_cm-1": [80, 84, 121, 128, 175, 183, 205, 224, 244, 333, 348, 394, 412, 1052, 1060], "highest_polar_longitudinal_frequency_cm-1": 540}, "structure": {"cell": {"a": 13.891, "b": 4.204, "c": 6.689, "beta": 101.44}, "sites": [["La", "8f", 0.1432, 0.2147, 0.146], ["N", "8f", 0.221, 0.366, 0.5303], ["S", "4e", 0, 0.7248, 0.25]], "relaxed_in": "r²SCAN", "starting_structure": "a calculated one from the Alexandria database"}, "ground_state": {"method": "r²SCAN", "program": "dft", "energy_above_hull_meV_per_atom": 0, "magnetic_order": "none"}, "notes_on_the_results": {"notes": ["The k-mesh may be coarse for the vibrations. It wasn't refined further, since a small error in their forces would change the static permittivity by under 4%.", "The least direct gap is only 0.96 eV in r²SCAN, whose gaps are usually too narrow, so the electronic permittivity and the figures that grow with it may be too large. In our tests r²SCAN's ε∞ was 7% above measurement in GaAs, but 29% in Cu₂O, whose band edge has d states.", "Of the 17.9 that the ions add to the mean permittivity, 3.70 comes from the vibration at 158 cm⁻¹ (kinetic energy 62% N, 22% La and 15% S), 2.61 from that at 105 cm⁻¹ (86% La and 10% N) and 2.40 from that at 186 cm⁻¹ (72% S and 21% La). The polar vibrations' mean frequency, weighted by what each adds and taken over inverse squares, is 157 cm⁻¹.", "The lowest optical vibration's kinetic energy is 98% La, and the highest one's 100% N.", "The structure's symmetry forbids piezoelectricity.", "The remaining notes are on the crystal's structure and ground state.", "At its size, the gap in r²SCAN is typically 20 to 40% too narrow, by our tests, and can be under half the real one."]}, "run_times": {"this_property": ["r²SCAN DFPT Γ-point phonons, permittivity and Born charges with their ground state (10 atoms, 128 k-points, further k-points of its own for the field's response): 70 s on 16 vCPUs (AMD EPYC)."]}}